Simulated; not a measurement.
{"formula": "RbCeBeSe3", "space_group": "P2_1/m", "property": "effective masses", "method": {"name": "r²SCAN+rVV10 without spin–orbit coupling or phonons, as the bare bands' conductivity masses, averaged over each edge's carriers at 300 K", "program": "The DFT code and BoltzTraP2 26.3.1"}, "notes": ["A carrier's mass is the harmonic mean over directions.", "The distance to the next band is the least at one k-point, among the states within 0.1 eV of the edge.", "A density-of-states mass is that of one band with both spins which would hold as many carriers.", "The moments are held in their order, which a real crystal may have lost at 300 K. Another order, even of nearly the same energy, can halve or double a heavy mass.", "Values are capped at 50 mₑ. A heavier mass is only rough, and the interpolation's noise can make it far too light.", "Coordinates of k are in the reciprocal axes of the conventional cell.", "The remaining notes are on the crystal's structure and ground state.", "r²SCAN leaves the 4f electron of trivalent Ce at the Fermi level, which can make an insulator a metal. A partly filled 4f shell has several states in r²SCAN, and a calculation can end in one that is up to 0.1 eV per atom above the lowest.", "r²SCAN+rVV10 can choose the wrong magnetic order, or give one to a crystal that really has none."], "caution": "Some of these results are doubtful; see the notes after them.", "structure": {"cell": {"a": 9.576, "b": 4.145, "c": 9.475, "beta": 106.49}, "sites": [["Rb", "2e", 0.195, 0.25, 0.2328], ["Ce", "2e", 0.6678, 0.25, 0.1549], ["Be", "2e", 0.0733, 0.25, 0.6066], ["Se", "2e", 0.1115, 0.25, 0.8449], ["Se", "2e", 0.5447, 0.25, 0.8323], ["Se", "2e", 0.8391, 0.25, 0.4762]], "relaxed_in": "r²SCAN+rVV10", "starting_structure": "a calculated one from the Alexandria database"}, "values": {"electron_mass_mₑ": 28, "electron_masses_by_direction_mₑ": {"along b": 13, "normal to the bc plane": 43, "along c": "over 50"}, "electron_density_of_states_mass_mₑ": 16, "effective_density_of_conduction_states_at_300_K_per_cm3": 1.6e+21, "conduction_bottom_at": "near k = (0, 0.21, 0)", "distance_to_the_next_conduction_band_of_its_spin_eV": 0.0, "distance_to_the_conduction_bottom_of_the_other_spin_eV": 0.19, "hole_mass_mₑ": 44, "hole_masses_by_direction_mₑ": {"along b": 15, "normal to the bc plane": "over 50", "along c": "over 50"}, "hole_density_of_states_mass_mₑ": 17, "effective_density_of_valence_states_at_300_K_per_cm3": 1.8e+21, "valence_top_at": "near k = (0.47, 0.44, −0.48)", "distance_to_the_next_valence_band_of_its_spin_eV": 0.0, "distance_to_the_valence_top_of_the_other_spin_eV": 1.54}, "ground_state": {"method": "r²SCAN+rVV10", "program": "dft", "energy_above_hull_meV_per_atom": 82, "magnetic_order": "ferromagnetic", "kind_of_order_is_decided_in_this_method": false}, "notes_on_the_results": {"notes": ["Electrons, whose edge lies at a point near k = (0, 0.21, 0): 13.4 mₑ along b, 42.6 normal to the bc plane and 96 along c, with a harmonic mean of 27.6. Their density-of-states mass, that of one band with both spins which would hold as many carriers as all their valleys do, is 16.1 mₑ. At the edge's own wavevector, the next band of its spin lies 0.05 eV higher. Among the states within 0.1 eV of the edge, that vertical distance falls to zero. The other spin's edge lies about 0.19 eV higher.", "Holes, whose edge lies at a point near k = (0.47, 0.44, −0.48): 14.8 mₑ along b, 1600 normal to the bc plane and 5100 along c, with a harmonic mean of 43.8. Their density-of-states mass, that of one band with both spins which would hold as many carriers as all their valleys do, is 17.2 mₑ. At the edge's own wavevector, the next band of its spin lies 0.02 eV lower. Among the states within 0.1 eV of the edge, that vertical distance falls to zero. The other spin's edge lies about 1.54 eV lower.", "HSE06 puts the conduction bottom at Γ, so the electrons' masses may differ from these.", "HSE06 puts the valence top at zone-boundary point k = (0, 0, 0.5), so the holes' masses may differ from these.", "The gap of these bands, 0.94 eV, is well under HSE06's, 2.91, so their edges may be other states than the real ones, or have other shapes.", "The conduction band may be cerium's 4f, which r²SCAN misplaces.", "The remaining notes are on the crystal's structure and ground state.", "The magnetic order is undecided, since the lowest states are too close to rank with confidence.", "Beside the open 4f shell of trivalent Ce, the gap in r²SCAN+rVV10 usually opens at the 4f levels, and one of this size was typically a third of HSE06's in our tests."], "on_the_method": {"known_error": "We have no test on magnets or on bands as narrow as its electrons' and holes', whose masses depend strongly on the functional, and whose real carriers often hop as small polarons."}}, "run_times": {"this_property": ["r²SCAN+rVV10 single point with band energies, 6 runs (12 atoms, 120 k-points, spin-polarised): from 43 s (bands at 2 k-points) to 80 s (bands at 320 k-points) on 16 vCPUs (AMD EPYC), summing to 6.5 min.", "BoltzTraP2, band interpolation and Boltzmann transport (12 atoms, 12 bands, 556 irreducible k-points): 10 s on 4 vCPUs (AMD EPYC).", "Together these used 1.8 vCPU-hours."]}}